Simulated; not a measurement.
{"formula": "KMnInF6", "space_group": "P-31c", "property": "Bader charges", "method": {"name": "r²SCAN+U (U = 1.7 eV on Mn), with Bader's analysis of the density", "program": "our DFT code", "known_error": "In our tests on over 100 crystals, our DFT code's and VASP's mean charges of an element differed by 0.01 e in the median, and by about 0.3 e at most, in perchlorates, where our DFT code's match a calculation with all the electrons."}, "notes": ["A Bader charge is not an oxidation state: in a salt it's usually smaller, and in an alloy it also counts how the atoms share the space.", "Our own script averages the atoms' charges, and gives any maximum of the density on a bond between two like atoms of a non-metal or metalloid to those atoms.", "The remaining notes are on the crystal's structure and ground state.", "In our tests on five chlorides and bromides, the gap in r²SCAN with a U was up to 1.5 eV too narrow. We have tested no fluoride, whose gap may be several eV too narrow.", "r²SCAN+U can choose the wrong magnetic order, or give one to a crystal that really has none."], "caution": "The crystal's structure or ground state is in some doubt; see the notes after the results.", "structure": {"cell": {"a": 5.667, "c": 11.02}, "sites": [["K", "2b", 0, 0, 0], ["Mn", "2c", "1/3", "2/3", 0.25], ["In", "2d", "2/3", "1/3", 0.25], ["F", "12i", 0.0057, 0.3766, 0.6483]], "relaxed_in": "r²SCAN+U (U = 1.7 eV on Mn)", "starting_structure": "a calculated one from the Alexandria database"}, "values": {"mean_charges_e": {"K": 0.92, "Mn": 1.65, "In": 2.18, "F": -0.79}, "mean_basin_volumes_Å3": {"K": 20.9, "Mn": 10.3, "In": 11.4, "F": 17.5}}, "ground_state": {"method": "r²SCAN+U", "program": "our DFT code", "energy_above_hull_meV_per_atom": 25, "magnetic_order": "ferromagnetic", "kind_of_order_is_decided_in_this_method": false}, "notes_on_the_results": {"notes": ["The basins leave out 4% of the cell, where the density is under 0.001 electrons per bohr³.", "The remaining notes are on the crystal's structure and ground state.", "The magnetic order is undecided, since the lowest states are too close to rank with confidence.", "The gap depends on the order: in r²SCAN+U and on the same k-points, another state, with opposed spins and no net moment, has a gap that is 0.11 eV wider."]}, "run_times": {"this_property": ["Our DFT code, r²SCAN+U single point with Bader charges (18 atoms, 196 k-points, spin-polarised): 40 s on 16 vCPUs (Intel Xeon)."]}}